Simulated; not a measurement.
{"formula": "MnAuSb", "space_group": "F-43m", "property": "dilute substitutional solute", "of": {"solute": "Si"}, "method": {"name": "r²SCAN supercell, relaxed in a fixed cell and corrected for its strain", "program": "dft", "known_error": "In pure non-magnetic metals, plain r²SCAN missed 22 measured heats of solution by 0.13 eV on average and up to 0.5, 32 changes of volume by 0.6 Å³ and up to 3.8, with transition metals' the worst, and 18 bindings with a vacancy by 0.07 eV and up to 0.2, and all three heats at saturation were 0.3 to 0.7 eV too high; no compound was checked; no magnet was checked in this functional."}, "notes": ["One atom of Si took the place of one of Sb or Mn or Au in an antiferromagnetic supercell of 60 atoms that repeats every 12.0 Å, and the atoms were relaxed in the fixed cell. Each of three unlike sites was calculated.", "The values leave out spin–orbit coupling.", "The remaining notes are on the crystal's structure and ground state.", "r²SCAN can give a metal moments that are too large, or that the real one lacks, and can choose the wrong order.", "r²SCAN's large moments on Mn made several metals' volumes over 5% too large in our tests."], "caution": "The crystal's structure or ground state is in some doubt; see the notes after the results.", "values": {"replaces": "Sb", "heat_of_solution_from_its_element_eV": 0.02, "chemical_potential_of_the_replaced_atom_for_that_heat_from_its_element_eV": 0.0, "heat_of_solution_at_saturation_eV": 0.25, "change_of_volume_Å3_per_solute_atom": -11.8}, "structure": {"cell": {"a": 6.415}, "sites": [["Mn", "4a", 0, 0, 0], ["Au", "4c", 0.25, 0.25, 0.25], ["Sb", "4b", 0.5, 0.5, 0.5]], "relaxed_in": "r²SCAN", "starting_structure": "a measured one from the Crystallography Open Database"}, "ground_state": {"method": "r²SCAN", "program": "dft", "energy_above_hull_meV_per_atom": 35, "magnetic_order": "antiferromagnetic"}, "notes_on_the_results": {"notes": ["Its heat of solution on Sb is 0.02 eV, counted from Si (space group Fd-3m). By these energies the host lies above a mixture of other phases, and so can't grow in equilibrium. The conditions that those would set stand in for its growth, with a chemical potential, counted from the element at 0 K, of 0.00 eV for Sb. The heat would be 1.23 eV on Mn and 2.26 eV on Au. At saturation the heat on Sb is 0.25 eV, with chemical potentials, counted from the elements at 0 K, of −0.23 eV for Si and 0.00 eV for Sb, in equilibrium with elemental Sb, solid MnSb from the Materials Project and solid Mn₅Si₃ from the Materials Project. The higher the heat at saturation, the less dissolves. The host lies 35 meV per atom above its competing phases of other formulas, and is taken as level with them for the chemical potentials, which is a convention: setting them by the host and some of those phases could move a heat by many times that much.", "With the Si on Sb, relaxing moves the nearest atoms: 4 Au by 0.24 Å inwards; 6 Mn by 0.02 Å inwards. The Si stays on the site, and as nearest neighbours has 4 Au at 2.54 Å and 6 Mn at 3.17 to 3.21 Å. By the cell's stress and the host's bulk modulus, each atom of Si would shrink the crystal by 11.8 Å³, or 54% of a mean atom's volume. For the fixed cell's strain, 0.02 eV has been taken off its energy there. The Si has next to no moment.", "On Mn the Si would change the volume by +1.9 Å³, and has 4 Au at 2.67 Å and 6 Sb at 3.29 Å. On Au it would change the volume by +2.2 Å³, ends 0.53 Å off the site, and has 4 Mn at 2.55 to 2.62 Å and 2 Sb at 2.62 Å.", "No site between the atoms was calculated. Each cell was relaxed again after the Si had been pushed 0.3 Å off its place, so that no symmetry could hold it. That gained no more than 0.02 eV. A lower form may still have been missed. Zero-point motion and the entropy of vibrations are left out.", "The remaining notes are on the crystal's structure and ground state.", "In its magnetic order, a distortion strains the crystal by up to 0.9%, which is averaged out in the structure that is given."]}, "run_times": {"this_property": ["Choice of a supercell: 2 s on 16 vCPUs (AMD EPYC).", "r²SCAN single point, 6 runs (spin-polarised): from 78 s (12 atoms, 480 k-points) to 12 min (60 atoms, 96 k-points) on 16 vCPUs, summing to 25 min.", "r²SCAN relaxation in a fixed cell, 9 runs (60 atoms, 3×3×3 k-mesh, spin-polarised): from 1.9 min (5 steps) to 8.1 min (9 steps) on 16 vCPUs (AMD EPYC), summing to 40 min.", "Together these used 17 vCPU-hours.", "Its runs, timed or not, include those on the perfect crystal, but not any shared ones behind its elements' energies and its competing phases."]}}